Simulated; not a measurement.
{"formula": "HfMnSi", "space_group": "Pnma", "property": "surface energy and work function", "of": {"face": "(0 0 1)", "termination": "Hf, with Si at 0.38 Å beneath it as cut"}, "method": {"name": "r²SCAN on a slab", "program": "dft", "known_error": "In our r²SCAN tests on four faces of Fe and Ni, work functions were 0.25 to 1.0 eV too low, and Fe's mean surface energy matched measurement; other magnets' are untested."}, "notes": ["The slab was started in the crystal's magnetic order, and no other was tried at the face.", "The surface stress is rough: in our test on one face of a metal, it went from 0.8 to 1.9 N/m with the mesh and the thickness.", "The moments are sizes, for each element's outermost atoms, however deep those lie. Each is within a sphere whose radius is about 0.4 of its atom's shortest bond, so a change in that bond at the face changes the value by that alone.", "The cut breaks 24.4 Hf–Mn (2.98 to 3.03 Å), 16.2 Hf–Si (2.76 Å), 8.1 Hf–Hf (3.41 Å) and 8.1 Mn–Si (2.51 Å) bonds per nm², for the two new faces together.", "The slab is bare and stoichiometric. A learned potential (PET-OMat) chose its cut and starting positions, from which r²SCAN relaxed it. A reconstruction may have been missed, and no other thickness was tried.", "The values leave out spin–orbit coupling.", "The remaining notes are on the crystal's structure and ground state.", "r²SCAN can give a metal moments that are too large, or that the real one lacks, and can choose the wrong order.", "r²SCAN's large moments on Mn made several metals' volumes over 5% too large in our tests."], "caution": "The crystal's structure or ground state is in some doubt; see the notes after the results.", "values": {"surface_energy_J_per_m2": 2.51, "work_function_eV": 3.78, "tensile_surface_stress_averaged_over_directions_N_per_m": 1.0, "outer_atoms_move_out_from_slab_middle_A": {"Hf": -0.15}, "moment_within_spheres_of_topmost_atoms_μB": {"Mn": 3.59}, "their_moment_within_spheres_in_the_crystal_μB": {"Mn": 3.05}}, "structure": {"cell": {"a": 6.454, "b": 3.815, "c": 7.617}, "sites": [["Hf", "4c", 0.0244, 0.25, 0.1767], ["Mn", "4c", 0.1464, 0.25, 0.5607], ["Si", "4c", 0.2705, 0.25, 0.8728]], "relaxed_in": "r²SCAN", "starting_structure": "a calculated one from the Materials Project", "slab": {"atoms": 24, "thickness_A": 15.2, "surface_cell": {"a": 3.82, "b": 6.45, "gamma": 90.0}}}, "ground_state": {"method": "r²SCAN", "program": "dft", "energy_above_hull_meV_per_atom": 0, "magnetic_order": "antiferromagnetic"}, "notes_on_the_results": {"notes": ["Another cut of this face gives 2.32 J/m².", "The remaining notes are on the crystal's structure and ground state.", "Against the structure on which the magnetic orders were first compared, the lowest one's relaxation strains the crystal by up to 2.1% and shifts atoms by up to 0.08 Å."]}, "run_times": {"this_property": ["The learned potential PET-OMat, first guess at the structure, which DFT may not use (12 atoms): 10 s on 4 vCPUs (Intel Xeon).", "The learned potential PET-OMat, screening and relaxations of candidate slabs, 4 runs (at most 96 atoms): from 31 s (1 face) to 4.0 min (13 faces) on 16 vCPUs, summing to 6.0 min.", "r²SCAN relaxation in a fixed cell, 5 runs (spin-polarised, cell with vacuum): from 2.0 min (24 atoms, 60 k-points, 6 steps) to 38 min (48 atoms, 30 k-points, 8 steps) on 16 vCPUs (AMD EPYC), summing to 52 min.", "r²SCAN single point, 8 runs (spin-polarised): from 56 s (12 atoms, 1,215 k-points) to 5.8 min (48 atoms, 60 k-points, cell with vacuum) on 16 vCPUs (AMD EPYC), summing to 20 min.", "r²SCAN single point (12 atoms, 1,260 k-points, spin-polarised): 68 s on 16 vCPUs (AMD EPYC).", "Together these used 21 vCPU-hours.", "These runs were for 5 cuts of its faces together."]}}